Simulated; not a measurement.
{"formula": "CoZr3S6", "space_group": "R-3", "property": "magnetocrystalline anisotropy and orbital moments", "method": {"name": "r²SCAN with spin–orbit coupling, in the projected form, by second variation, summed by tetrahedra", "program": "dft", "known_error": "On 20 ferromagnetic metals in our tests, given their measured structures and orders, it had the measured easy direction for 16 and the anisotropy constant within a factor of two for 10, but another order can reverse its sign. r²SCAN has no unique form for spins that can tilt. On 60 random magnets with small cells, in the DFT code but with smearing, older PAW data and coarser k-meshes, the spin–orbit part in its multicollinear form, which we trust less, differed from the projected form's by a median of 21%, and had the other sign for 6. In the projected form, second variation came within 10% of self-consistent runs for 56 of the 58 of those that had both."}, "notes": ["These values belong to the calculated collinear order, which may well not be the real one, and another order would have others.", "The anisotropy is for 0 K, and includes the dipolar energy. We haven't tested the orbital moments against measurements.", "An element's sites are numbered as they come in the structure.", "The remaining notes are on the crystal's structure and ground state.", "Without a U, r²SCAN can turn an insulating sulfide or selenide with moments into a metal, as r²SCAN did GaV₄S₈ in our tests, though most such metals had no gap in HSE06 either.", "r²SCAN can give a metal moments that are too large, or that the real one lacks, and can choose the wrong order.", "r²SCAN puts the magnetic metals Cr, Fe and Co too low in energy beside many of their compounds, so this crystal's energy above the hull may be too high."], "caution": "The crystal's structure or ground state is in some doubt; see the notes after the results.", "structure": {"cell": {"a": 6.27, "c": 17.457}, "sites": [["Co", "3a", 0, 0, 0], ["Zr", "3b", 0, 0, 0.5], ["Zr", "6c", 0, 0, 0.1711], ["S", "18f", 0.0044, 0.3275, 0.0801]], "relaxed_in": "r²SCAN", "starting_structure": "a guess, made by putting other elements into a known structure and scaling its cell"}, "values": {"anisotropy_constant_MJ_per_m3": 0.14, "anisotropy_energy_meV_per_magnetic_atom": 0.17, "easy_axis": "c", "direction_is_clear_of_the_k_point_error": true, "spin_magnetisation_T": 0.11, "orbital_moments_μB": {"spins along c": {"Co": 0.085, "Zr2": -0.002}, "spins along a": {"Co": 0.071, "Zr2": -0.004}}}, "ground_state": {"method": "r²SCAN", "program": "dft", "energy_above_hull_meV_per_atom": 23, "magnetic_order": "ferromagnetic", "kind_of_order_is_decided_in_this_method": false}, "notes_on_the_results": {"notes": ["Spin–orbit coupling is added to the collinear state by second variation. In r²SCAN the spin moments within atomic spheres are Co 1.84 μB.", "The easy axis is c. Spins at right angles to it, along a, cost 0.173 meV per magnetic atom more, so K = 0.140 MJ/m³, to within about 0.002 from the k-points and how they are summed.", "In meV per magnetic atom, the energy along a less that along c is made of +0.171 from spin–orbit coupling in second variation with smearing, +0.004 from removing the smearing and −0.002 from the dipolar fields between the atoms (without a sample's shape). Half the change in each element's spin–orbit energy is Co +0.156, Zr +0.025, S −0.010. That splits what two elements cause together equally between them, and would add up to the first part if second order were exact.", "Orbital moments are means over a site's atoms, projected on orthogonalised (Löwdin) atomic orbitals, in second variation, and positive where parallel to the atom's spin.", "The anisotropy field 2|K|/M would be 3.28 T and the hardness 3.91, but no field, magnetic hardness or energy product is given as a value where μ₀M is under 0.2 T.", "The dipolar part is summed over the spin density of the run without spin–orbit coupling. It leaves out each atom's field on itself, taking an atom to be all the points that lie nearest to it. With touching spheres as the atoms, it would be −0.003 meV per magnetic atom, in place of −0.002.", "In its projected form, r²SCAN sees the spin density only along the direction that is being tested, so a tilt of the spins away from that direction has no exchange field.", "The finest k-mesh has 1,728 points. The directions' energies are summed on it by tetrahedra, which have no smearing but converge more slowly with the k-mesh. The density, the spin and orbital moments and the elements' shares have a Gaussian smearing of 0.1 eV. The PAW data and the cutoff, of 561 eV, are the defaults of the DFT code.", "The remaining notes are on the crystal's structure and ground state.", "The magnetic order is undecided, since the lowest states are too close to rank with confidence."]}, "run_times": {"this_property": ["r²SCAN single point (10 atoms, 6×6×6 k-mesh, spin-polarised): 46 s on 4 vCPUs (Intel Xeon).", "NumPy and SciPy, dipolar sum over the spin density: 13 s on 4 vCPUs (Intel Xeon).", "r²SCAN single point with force-theorem magnetic anisotropy, continued from the converged state (10 atoms, 6×6×6 k-mesh, 12×12×12 k-mesh for the non-self-consistent bands, spin-polarised): 7.5 min on 4 vCPUs (Intel Xeon).", "Together these used 34 vCPU-minutes."]}}